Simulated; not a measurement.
{"formula": "In3PuCl6", "space_group": "P2_1/c", "property": "electric field gradients and quadrupole couplings", "method": {"name": "r²SCAN+U (U = 1 eV on Pu)", "program": "dft", "known_error": "In our tests on 74 crystals, none a known magnet or with a U, 83 quadrupole couplings lay typically 10% from the measured ones, but small ones can be far off, and in four salts with nearly degenerate d orbitals Fe's Mössbauer splittings were mostly 1.6 to 3 times too large."}, "notes": ["The gradients are for atoms at rest. Vzz is the tensor's principal value of largest size. A coupling is the size of eQVzz/h, for the isotope's tabulated quadrupole moment Q (Stone, IAEA, INDC(NDS)-0833, 2021). A site's number counts its element's sites in the structure's order.", "Spin–orbit coupling is left out, which can move the gradients at and beside In and Pu. In our tests it moved some heavy elements' by next to nothing, and Bi's in Bi₂Se₃ by over half.", "The gradients are those of the magnetic state, whose order, uneven filling of the orbitals or slight distortion can give a site a gradient or an asymmetry that the structure's symmetry forbids. Where it makes a site's atoms differ, the largest is given. An NQR line leaves out the hyperfine field of that order, which would split it.", "The remaining notes are on the crystal's structure and ground state.", "With spin–orbit coupling a gap in r²SCAN+U is usually too narrow, so it needn't be nearer the real one than the gap without.", "r²SCAN+U can choose the wrong magnetic order, or give one to a crystal that really has none."], "caution": "Some of these results are doubtful; see the notes after them.", "values": {"sites": {"In1": {"Vzz_1e21_V_per_m2": 2.35, "asymmetry": 0.79, "isotope": "115In", "quadrupole_coupling_size_MHz": 43.8, "highest_NQR_line_MHz": 6.92}, "In2": {"Vzz_1e21_V_per_m2": -1.16, "asymmetry": 0.55, "isotope": "115In", "quadrupole_coupling_size_MHz": 21.6, "highest_NQR_line_MHz": 3.52}, "Pu": {"Vzz_1e21_V_per_m2": null}, "Cl1": {"Vzz_1e21_V_per_m2": 2.25, "asymmetry": 0.91, "Vzz_axis": "at 18° to its shortest bond (to Pu)", "isotope": "35Cl", "quadrupole_coupling_size_MHz": 4.45, "highest_NQR_line_MHz": 2.51}, "Cl2": {"Vzz_1e21_V_per_m2": 2.97, "asymmetry": 0.54, "Vzz_axis": "towards a neighbouring Pu", "isotope": "35Cl", "quadrupole_coupling_size_MHz": 5.87, "highest_NQR_line_MHz": 3.07}, "Cl3": {"Vzz_1e21_V_per_m2": -3.5, "asymmetry": 0.16, "Vzz_axis": "at 79° to its shortest bond (to Pu)", "isotope": "35Cl", "quadrupole_coupling_size_MHz": 6.91, "highest_NQR_line_MHz": 3.47}}}, "structure": {"cell": {"a": 7.277, "b": 8.47, "c": 12.169, "beta": 120.42}, "sites": [["In", "2a", 0, 0, 0], ["In", "4e", 0.1984, 0.0751, 0.7339], ["Pu", "2d", 0.5, 0, 0.5], ["Cl", "4e", 0.143, 0.1539, 0.4651], ["Cl", "4e", 0.253, 0.7338, 0.4146], ["Cl", "4e", 0.4178, 0.0744, 0.2611]], "relaxed_in": "r²SCAN+U (U = 1 eV on Pu)", "starting_structure": "a calculated one from the Alexandria database"}, "ground_state": {"method": "r²SCAN+U", "program": "dft", "energy_above_hull_meV_per_atom": 37, "magnetic_order": "ferromagnetic", "kind_of_order_is_decided_in_this_method": false}, "notes_on_the_results": {"notes": ["In 10²¹ V/m², Vzz comes out as +8.73 (asymmetry 0.32) at Pu. That isn't given as a value, since the f shell may be partly filled, and this calculation can't be relied on for which of its orbitals are filled.", "By Löwdin's projections, Cl1's p orbital along the axis of Vzz holds 1.77 electrons, and the two across it 1.81 each on average; Cl2's p orbital along the axis of Vzz holds 1.77 electrons, and the two across it 1.83 each on average; Cl3's p orbital along the axis of Vzz holds 1.85 electrons, and the two across it 1.78 each on average. These counts move charge from anions to cations, so they compare only between sites with like neighbours, and to about 0.03 electron. In our tests an imbalance of under 0.2 electron followed the gradient poorly.", "Where the asymmetry is near 1, Vzz's sign and axis say little.", "The remaining notes are on the crystal's structure and ground state.", "The ground state's moments on plutonium are the spins alone, without the orbital moments that spin–orbit coupling brings. The real moments on plutonium, and their order, may be quite different, or they may vanish.", "The magnetic order is undecided, since the lowest states are too close to rank with confidence. The spins lie 7.3 Å or more apart and hardly couple, so they would be paramagnetic at all but the lowest temperatures.", "The electrons with a U may settle in several states, and this is the lowest that a search found in this cell."]}, "run_times": {"this_property": ["r²SCAN+U single point with electric field gradients (20 atoms, 60 k-points, spin-polarised): 1.9 min on 16 vCPUs (Intel Xeon).", "r²SCAN+U single point (20 atoms, 60 k-points, spin-polarised): 1.7 min on 16 vCPUs (Intel Xeon).", "Together these used 57 vCPU-minutes."]}}